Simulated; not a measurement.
{"formula": "Ti6CoZn5", "space_group": "Immm", "property": "altermagnetism and spin splitting", "method": {"name": "r²SCAN", "program": "dft", "known_error": "Its classing of a given order agreed with a second analysis for all 137 antiferromagnets in our tests, so it is as sure as the calculated order and structure."}, "notes": ["In the calculated order, spins are parallel out to 4.39 Å, and opposed in all of the Co–Co pairs at 6.24 Å and in half at 7.60 Å. The real crystal's pattern can be another.", "The remaining notes are on the crystal's structure and ground state.", "r²SCAN puts the magnetic metals Cr, Fe and Co too low in energy beside many of their compounds, so one that has been made can seem unstable, most of all where that element is among its competing phases.", "r²SCAN can give a metal moments that are too large, or that the real one lacks, and can choose the wrong order."], "caution": "The crystal's structure or ground state is in some doubt; see the notes after the results.", "values": {"is_altermagnet": false, "largest_spin_moment_within_a_sphere_μB": 1.63}, "structure": {"cell": {"a": 4.395, "b": 6.238, "c": 13.138}, "sites": [["Ti", "4g", 0, 0.2388, 0], ["Ti", "8l", 0, 0.2562, 0.3374], ["Co", "2b", 0, 0.5, 0.5], ["Zn", "2c", 0.5, 0.5, 0], ["Zn", "4i", 0, 0, 0.17], ["Zn", "4j", 0.5, 0, 0.3333]], "relaxed_in": "r²SCAN", "starting_structure": "a calculated one from the Alexandria database"}, "ground_state": {"method": "r²SCAN", "program": "dft", "energy_above_hull_meV_per_atom": 41, "magnetic_order": "antiferromagnetic"}, "notes_on_the_results": {"notes": ["It isn't an altermagnet, since a translation takes one spin's atoms to the other's, which makes the two spins' bands the same at every k-point. None of the orders that were searched is one.", "The remaining notes are on the crystal's structure and ground state.", "In its magnetic order, a distortion strains the crystal by up to 0.2% and shifts atoms by up to 0.03 Å, which is averaged out in the structure that is given."]}}